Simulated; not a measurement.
{"formula": "ZnCr2S4", "space_group": "Fd-3m", "property": "the optical frequencies, with the atoms that move in each", "method": {"name": "lattice dynamics at Γ, starting from the crystal as relaxed in BEEF-vdW", "program": "VASP 6.6.1", "run_in": "BEEF-vdW", "as_run": ["VASP calculated the vibrations at Γ from displacements in BEEF-vdW, for the relaxed crystal, in its magnetic order."], "in_general": "The harmonic frequencies at the zone centre of the primitive cell are calculated in the ground state's own method and magnetic order, for a metal or an insulator. They leave out the longitudinal shift, anharmonicity and the rest of the zone, so they can't show that a crystal is stable. Against 15 or more crystals' measurements, r²SCAN's and HSE06's highest frequency was typically 2 or 3% off, more if soft. Our DFT code gives the force constants, or VASP the forces on displaced atoms, from which our own scripts take them. The scripts impose the crystal's symmetry and the acoustic sum rule, and find the modes."}, "notes": ["VASP calculated the vibrations at Γ from displacements in BEEF-vdW, for the relaxed crystal, in its magnetic order."], "structure": {"origin_choice": 2, "cell": {"a": 10.098}, "sites": [["Zn", "8a", 0.125, 0.125, 0.125], ["Cr", "16d", 0.5, 0.5, 0.5], ["S", "32e", 0.2603, 0.2603, 0.2603]], "relaxed_in": "BEEF-vdW", "starting_structure": "a measured one from the Crystallography Open Database"}, "values": {"lowest_optical_vibration_at_Γ_in_cm⁻¹": 121, "highest_vibration_at_Γ_without_the_longitudinal_shift_in_cm⁻¹": 361}, "notes_on_the_results": {"notes": ["Optical vibrations at Γ in cm⁻¹, each with the element that has the largest share of its kinetic energy: 121 (×3, 55% Zn), 123 (×3, 88% Zn), 133 (×3, 59% Cr), 200 (×2, 80% Cr), 230 (×3, 100% S), 238 (×3, 50% Cr), 242 (×2, 100% S), 273 (×3, 94% S), 286 (×3, 59% S), 291 (×2, 80% S), 295 (77% Cr), 309 (×3, 52% Cr), 322 (×3, 94% S), 344 (×3, 60% S), 353 (77% S), 361 (100% S). In a polar crystal these are the transverse frequencies.", "Each element's frequency in cm⁻¹, if one of its atoms moved in every primitive cell, all in step, with the other atoms held, as a root mean square over sites and directions: Zn 151, Cr 243 and S 270. The root mean square of all the frequencies at Γ, with the three acoustic ones as zero, is 249 cm⁻¹."]}, "run_times": {"this_calculation": ["VASP, BEEF-vdW forces in one displaced cell for Γ phonons, 6 runs (14 atoms, 5×5×5 k-mesh, spin-polarised): 8.8 to 12 min each on 16 vCPUs (AMD EPYC), summing to 60 min."]}}